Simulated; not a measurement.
{"material": "amorphous Ti₀.₈Zr₀.₂O₂ on GaN", "family": "amorphous insulators on GaN and silicon carbide", "design": {"channel": "GaN", "host": "Ti", "guest": "Zr", "share": 0.2, "nitrogen": 0}, "what": "one cell of amorphous Ti₀.₈Zr₀.₂O₂", "formula": "Ti28Zr7O70", "method": "Quenched from the melt with the learned potential PET-MAD, which also gave the vibrations, and relaxed with its cell in r²SCAN (our DFT code). The gap with vibrations is from one snapshot, so its difference from the gap at rest is noisy. A gap is at Γ. It passes over one filled level for every 20 anions, and up to as many empty ones that are spread over fewer than ten atoms. Our DFT code is version 0.2.0, and VASP is version 6.6.1, in our patched build r10. PET-MAD gives forces in two ways, as the gradient of its energy and by a quicker direct prediction, which needn't agree with it. This cell was quenched with the gradient, and the glasses in the method's own check against measurements with the direct forces. The optical permittivity is from r²SCAN in VASP.", "check_against_measurements": {"summary": "Barriers for holes were compared with 18 photoemission values from three groups, mostly of simple oxides on GaN. A change of insulator within one group's values was 0.63 eV off, against 1.03 eV for predicting no change, but among the metal oxides alone it was hardly better than predicting no change. Barriers for electrons failed the same check (1.6 eV off, no better than no change), and oxynitrides, the interface's own dipole and the other properties are unchecked.", "properties": {"barrier for holes": {"bar": "missed, with an error in a change of 0.63 eV, where 0.5 was allowed and predicting no change gives 1.03", "least_change_taken_as_resolved": "0.65 eV"}}, "failed": {"barrier for electrons": "an error in a change of 1.63 eV, against a bar of 0.50 and 1.60 for predicting no change"}}, "known_limit": "Against 12 measured cases on GaN and SiC, ten of this method's conduction edges were within about 0.8 eV, as often high as low. MgO's was about 3 eV too low, and that of an oxide of Al and Ti 1.5 eV too high. So a change in the barrier for electrons between insulators was no better than predicting none.", "caveats": ["By our own rule, a cell is partly crystallised if its cations' strongest Bragg peak is over half a perfect crystal's. Glassy ones have 0.15 to 0.4 of it, and some lie between.", "The hybrid's gaps of these glasses can miss those of real films by about 2 eV either way. Silica's is 9.9 eV against a measured 8.9 (Afanas'ev and Stesmans, 2000), and MgO's barriers on GaN are 2.3 eV for holes and 0.1 for electrons, against a measured 1.2 and 2.8 (Supardan and colleagues, 2019)."], "quench_ps": 14.1, "partly_crystallised": false, "density_g_cm3": 3.595, "optical_permittivity_zz": 4.49, "gap_ev": {"r2scan": 3.508, "hse06": 4.703, "dielectric_dependent_pbe0": 5.207, "dielectric_dependent_pbe0_with_vibrations": 5.032}, "cations": {"Ti": {"anions_around": 5.214, "median_bond_angstrom": 1.896}, "Zr": {"anions_around": 6.143, "median_bond_angstrom": 2.129}}, "largest_force_left_ev_angstrom": 0.045, "structure_from_learned_potential": {"lattice_angstrom": [[11.288, 0.0, 0.0], [0.0, 11.288, 0.0], [0.0, 0.0, 11.288]], "sites_fractional": [["O", 0.466, 0.0058, 0.5293], ["O", 0.2966, 0.1408, 0.2373], ["O", 0.2728, 0.9353, 0.8799], ["O", 0.8078, 0.2395, 0.4201], ["O", 0.5053, 0.8156, 0.3926], ["O", 0.7542, 0.809, 0.3624], ["O", 0.4445, 0.3772, 0.1331], ["Zr", 0.1501, 0.2535, 0.6321], ["Ti", 0.2167, 0.1119, 0.3742], ["O", 0.7406, 0.0399, 0.9906], ["Ti", 0.0126, 0.0166, 0.663], ["O", 0.6699, 0.7787, 0.9024], ["O", 0.1567, 0.0847, 0.7244], ["Zr", 0.1608, 0.5021, 0.8119], ["Zr", 0.7425, 0.117, 0.7991], ["O", 0.1913, 0.6698, 0.8907], ["Ti", 0.421, 0.0639, 0.1332], ["O", 0.0273, 0.3983, 0.7238], ["O", 0.067, 0.615, 0.687], ["O", 0.0572, 0.4458, 0.9496], ["Ti", 0.8496, 0.141, 0.0741], ["Ti", 0.0477, 0.4083, 0.1175], ["Ti", 0.1559, 0.1494, 0.0938], ["O", 0.392, 0.9122, 0.2087], ["O", 0.1405, 0.9891, 0.1577], ["O", 0.2506, 0.7833, 0.0695], ["Ti", 0.5141, 0.4926, 0.2273], ["O", 0.5183, 0.2407, 0.4471], ["O", 0.4318, 0.3281, 0.6299], ["O", 0.8883, 0.4496, 0.5326], ["Ti", 0.7369, 0.7236, 0.231], ["O", 0.6894, 0.8821, 0.5967], ["O", 0.2645, 0.1791, 0.5115], ["O", 0.7826, 0.2246, 0.1917], ["Zr", 0.6387, 0.205, 0.3234], ["O", 0.277, 0.7263, 0.3142], ["Ti", 0.4594, 0.6293, 0.6948], ["O", 0.0018, 0.1629, 0.5922], ["O", 0.0812, 0.8521, 0.753], ["Ti", 0.9305, 0.2369, 0.299], ["O", 0.1907, 0.322, 0.1036], ["O", 0.0665, 0.7878, 0.2443], ["O", 0.6038, 0.8151, 0.141], ["Zr", 0.6437, 0.5977, 0.894], ["Ti", 0.7896, 0.3302, 0.5618], ["Ti", 0.4812, 0.7561, 0.228], ["Ti", 0.2314, 0.8638, 0.2096], ["O", 0.2428, 0.7726, 0.581], ["O", 0.4498, 0.6806, 0.9033], ["O", 0.9991, 0.2196, 0.1262], ["Zr", 0.3672, 0.8661, 0.4947], ["O", 0.529, 0.4953, 0.7942], ["Ti", 0.4778, 0.1525, 0.6058], ["Ti", 0.3325, 0.6455, 0.9953], ["O", 0.6561, 0.4106, 0.5353], ["O", 0.872, 0.0221, 0.7439], ["O", 0.4172, 0.625, 0.143], ["O", 0.9556, 0.3864, 0.2717], ["O", 0.0223, 0.8654, 0.9852], ["O", 0.6246, 0.1559, 0.6613], ["O", 0.1124, 0.5394, 0.1953], ["O", 0.4579, 0.8008, 0.6657], ["Ti", 0.6317, 0.9182, 0.9829], ["Ti", 0.0912, 0.7669, 0.6076], ["O", 0.1443, 0.4015, 0.5237], ["O", 0.1222, 0.1243, 0.9468], ["O", 0.8386, 0.7899, 0.1223], ["O", 0.2427, 0.9516, 0.3923], ["O", 0.6592, 0.5307, 0.0702], ["O", 0.6197, 0.9744, 0.8168], ["Ti", 0.4028, 0.389, 0.7793], ["Zr", 0.8975, 0.3834, 0.8614], ["O", 0.2375, 0.3261, 0.7825], ["O", 0.0646, 0.6398, 0.4603], ["O", 0.8804, 0.4151, 0.0563], ["O", 0.325, 0.1524, 0.0168], ["O", 0.389, 0.119, 0.7413], ["O", 0.5438, 0.1388, 0.1881], ["Ti", 0.1511, 0.8288, 0.8988], ["O", 0.0657, 0.1639, 0.3492], ["O", 0.3199, 0.5373, 0.728], ["Ti", 0.97, 0.8777, 0.134], ["O", 0.5891, 0.6406, 0.2805], ["Ti", 0.3472, 0.333, 0.0249], ["O", 0.4518, 0.3017, 0.9022], ["O", 0.6276, 0.6698, 0.7189], ["O", 0.9006, 0.0185, 0.1666], ["O", 0.4348, 0.4566, 0.3564], ["O", 0.6472, 0.3936, 0.2657], ["Ti", 0.6471, 0.9005, 0.4425], ["Ti", 0.0342, 0.5038, 0.5638], ["Ti", 0.5006, 0.411, 0.5006], ["Ti", 0.2699, 0.0885, 0.8478], ["O", 0.3053, 0.4813, 0.9548], ["Ti", 0.1298, 0.6534, 0.3086], ["O", 0.6724, 0.0399, 0.3792], ["O", 0.017, 0.9009, 0.5481], ["O", 0.472, 0.567, 0.5538], ["O", 0.8061, 0.2871, 0.719], ["O", 0.4898, 0.9793, 0.0109], ["Ti", 0.6105, 0.8328, 0.7254], ["O", 0.8439, 0.2201, 0.9242], ["Ti", 0.7701, 0.4584, 0.1672], ["O", 0.7912, 0.5164, 0.8481], ["O", 0.8218, 0.5855, 0.2453]]}, "structure_after_r2scan": {"lattice_angstrom": [[11.415, 0.105, -0.113], [0.105, 11.171, 0.086], [-0.113, 0.086, 11.228]], "sites_fractional": [["O", 0.4524, 0.0086, 0.5326], ["O", 0.2993, 0.1375, 0.2378], ["O", 0.2701, 0.9378, 0.8807], ["O", 0.8089, 0.2368, 0.4189], ["O", 0.5158, 0.817, 0.3933], ["O", 0.7699, 0.7975, 0.3639], ["O", 0.4417, 0.378, 0.1377], ["Zr", 0.1494, 0.2578, 0.6294], ["Ti", 0.2221, 0.1099, 0.375], ["O", 0.7387, 0.0435, 0.9893], ["Ti", 0.0127, 0.0222, 0.6598], ["O", 0.6639, 0.773, 0.9053], ["O", 0.1562, 0.0881, 0.7223], ["Zr", 0.1592, 0.506, 0.8148], ["Zr", 0.7441, 0.1183, 0.7953], ["O", 0.1911, 0.6758, 0.8879], ["Ti", 0.4216, 0.062, 0.1345], ["O", 0.0275, 0.4028, 0.7215], ["O", 0.0675, 0.6213, 0.6878], ["O", 0.0549, 0.4481, 0.9488], ["Ti", 0.8459, 0.1427, 0.0731], ["Ti", 0.045, 0.4079, 0.119], ["Ti", 0.1534, 0.1484, 0.0931], ["O", 0.3927, 0.9066, 0.207], ["O", 0.1393, 0.9884, 0.157], ["O", 0.2459, 0.7845, 0.0693], ["Ti", 0.518, 0.4941, 0.2247], ["O", 0.5178, 0.2412, 0.4458], ["O", 0.4283, 0.3311, 0.6249], ["O", 0.8863, 0.4571, 0.5264], ["Ti", 0.7473, 0.7156, 0.2299], ["O", 0.692, 0.872, 0.5992], ["O", 0.2642, 0.1826, 0.5118], ["O", 0.7805, 0.2321, 0.1887], ["Zr", 0.6391, 0.2015, 0.3275], ["O", 0.2715, 0.7195, 0.3178], ["Ti", 0.4542, 0.6275, 0.699], ["O", 0.0012, 0.173, 0.5893], ["O", 0.0799, 0.859, 0.75], ["Ti", 0.9327, 0.2279, 0.2999], ["O", 0.1872, 0.3204, 0.1076], ["O", 0.0682, 0.7889, 0.244], ["O", 0.6172, 0.8188, 0.1435], ["Zr", 0.6402, 0.5905, 0.8953], ["Ti", 0.7938, 0.3344, 0.5563], ["Ti", 0.4965, 0.7605, 0.2258], ["Ti", 0.2315, 0.8603, 0.2126], ["O", 0.2438, 0.7759, 0.5818], ["O", 0.4451, 0.6781, 0.8984], ["O", 0.9968, 0.2153, 0.1247], ["Zr", 0.3736, 0.861, 0.4957], ["O", 0.5257, 0.4885, 0.796], ["Ti", 0.4722, 0.1547, 0.6058], ["Ti", 0.3314, 0.6494, 0.9951], ["O", 0.6566, 0.4122, 0.5328], ["O", 0.8721, 0.0247, 0.7363], ["O", 0.4256, 0.6347, 0.1412], ["O", 0.9588, 0.3778, 0.2737], ["O", 0.0182, 0.8744, 0.9828], ["O", 0.6177, 0.1568, 0.6646], ["O", 0.1067, 0.5387, 0.197], ["O", 0.4583, 0.8014, 0.6672], ["Ti", 0.6318, 0.9206, 0.9786], ["Ti", 0.0934, 0.7731, 0.604], ["O", 0.1405, 0.4092, 0.5211], ["O", 0.1221, 0.1308, 0.9429], ["O", 0.8467, 0.7832, 0.1217], ["O", 0.2475, 0.9471, 0.3895], ["O", 0.6562, 0.5194, 0.0719], ["O", 0.6235, 0.9725, 0.8144], ["Ti", 0.3998, 0.3831, 0.7773], ["Zr", 0.8996, 0.3835, 0.8593], ["O", 0.2361, 0.3269, 0.7852], ["O", 0.0612, 0.6484, 0.4622], ["O", 0.8808, 0.4133, 0.0546], ["O", 0.3224, 0.1514, 0.0188], ["O", 0.3853, 0.1285, 0.7439], ["O", 0.544, 0.1349, 0.1917], ["Ti", 0.1478, 0.8354, 0.8993], ["O", 0.07, 0.1568, 0.3484], ["O", 0.3176, 0.5349, 0.7313], ["Ti", 0.9702, 0.8791, 0.1332], ["O", 0.5995, 0.6384, 0.2804], ["Ti", 0.3427, 0.3345, 0.0302], ["O", 0.4456, 0.3023, 0.91], ["O", 0.6226, 0.6632, 0.7206], ["O", 0.8969, 0.019, 0.1719], ["O", 0.4374, 0.4654, 0.3543], ["O", 0.6451, 0.3899, 0.2704], ["Ti", 0.6618, 0.8871, 0.4406], ["Ti", 0.0301, 0.5097, 0.5652], ["Ti", 0.5018, 0.4145, 0.4985], ["Ti", 0.2682, 0.0938, 0.8486], ["O", 0.2976, 0.486, 0.9645], ["Ti", 0.1276, 0.6512, 0.3123], ["O", 0.6762, 0.0337, 0.3856], ["O", 0.0203, 0.911, 0.5418], ["O", 0.4656, 0.5693, 0.5556], ["O", 0.807, 0.2879, 0.7139], ["O", 0.4912, 0.9791, 0.0101], ["Ti", 0.6099, 0.828, 0.7269], ["O", 0.8474, 0.2185, 0.9209], ["Ti", 0.7697, 0.443, 0.1679], ["O", 0.7884, 0.5145, 0.848], ["O", 0.8233, 0.5712, 0.2435]]}, "run_times": ["r²SCAN and HSE06 on the channel's crystal in our DFT code (4 atoms): 11 s on 16 vCPUs (Intel Xeon).", "melt and quench of the insulator on the channel with PET-MAD, 10 runs (282 atoms): 543 to 1,715 s each on 16 vCPUs (AMD EPYC, Intel Xeon).", "r²SCAN relaxation of the stack in our DFT code, 10 runs (372 atoms): 385 to 1,401 s each on 16 vCPUs (Intel Xeon).", "melt, quench and vibrations of the glass with PET-MAD, on its energy's gradient, 6 runs (105 atoms): 2,030 to 4,147 s each on 4 vCPUs (AMD EPYC, Intel Xeon).", "r²SCAN relaxation of the glass in our DFT code, 6 runs (105 atoms): 152 to 513 s each on 16 vCPUs (AMD EPYC, Intel Xeon).", "levels of the glass in our DFT code, once with HSE06 and twice with dielectric-dependent PBE0, 6 runs (105 atoms): 256 to 334 s each on 16 vCPUs (AMD EPYC)."]}